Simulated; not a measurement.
{"formula": "SrRhBi2", "space_group": "Immm", "property": "Bader charges", "method": {"name": "r²SCAN+rVV10, with Bader's analysis of the density", "program": "our DFT code", "known_error": "In our tests on over 100 crystals, our DFT code's and VASP's mean charges of an element differed by 0.01 e in the median, and by about 0.3 e at most, in perchlorates, where our DFT code's match a calculation with all the electrons."}, "notes": ["Sites are numbered by element in the order of the structure's list, and are given only where an element's atoms differ by 0.05 e or more.", "A Bader charge is not an oxidation state: in a salt it's usually smaller, and in an alloy it also counts how the atoms share the space.", "Our own script averages the atoms' charges, and gives any maximum of the density on a bond between two like atoms of a non-metal or metalloid to those atoms.", "Electrons between the atoms, as in an electride, count as an atom's unless the density has a maximum there.", "The values leave out spin–orbit coupling."], "structure": {"cell": {"a": 4.864, "b": 9.802, "c": 18.176}, "sites": [["Sr", "4g", 0, 0.2405, 0], ["Sr", "4i", 0, 0, 0.2062], ["Rh", "8l", 0, 0.2483, 0.3482], ["Bi", "4i", 0, 0, 0.4165], ["Bi", "4j", 0.5, 0, 0.0834], ["Bi", "8l", 0, 0.3363, 0.1991]], "relaxed_in": "r²SCAN+rVV10", "starting_structure": "a calculated one from the Alexandria database"}, "values": {"mean_charges_e": {"Sr": 1.38, "Rh": -0.81, "Bi": -0.28}, "charges_of_unlike_sites_e": {"Sr1": 1.44, "Sr2": 1.32, "Bi1": -0.28, "Bi2": -0.7, "Bi3": -0.07}, "mean_basin_volumes_Å3": {"Sr": 20.2, "Rh": 23.9, "Bi": 32.1}}, "ground_state": {"method": "r²SCAN+rVV10", "program": "our DFT code", "energy_above_hull_meV_per_atom": 36, "magnetic_order": "none"}, "run_times": {"this_property": ["Our DFT code, r²SCAN+rVV10 single point with Bader charges (16 atoms, 225 k-points): 14 s on 16 vCPUs (AMD EPYC)."]}}